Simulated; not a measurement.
{"formula": "Mn2PdO6", "space_group": "C2/m", "property": "phonon spectrum", "method": {"name": "harmonic phonons by finite displacements in r²SCAN+U+rVV10", "program": "The DFT code for the forces and phonopy 4.13 for the interpolation, with our own scripts for the force constants and sums", "known_error": "In our tests of r²SCAN on magnetic insulators, mostly with a U, the highest optical frequency at Γ, without any longitudinal shift, was typically 1% from the measured one and at worst 35% (17 crystals), and the entropy, which lacks the spins' part, up to 22% too low (4)."}, "notes": ["The force constants are from frozen waves at 16 distinct wavevectors, on a superlattice that is at least 11 Å across.", "The LO–TO splitting is from Born charges and ε∞ found by perturbation theory with PBEsol+U, on the crystal as relaxed in PBEsol+U, with a U of 3.9 eV on Mn, so the longitudinal modes and the highest frequency are less sure than the rest.", "The optical frequencies at Γ are without the shift of the longitudinal modes.", "The sums over the modes are given whether or not the crystal survives to each temperature, and leave out anharmonicity, thermal expansion and the spins' part.", "An instability between the calculated wavevectors could be missed, as could a weak one to a uniform strain.", "The Debye temperature is that of a Debye spectrum with the same mean frequency, and can lie far from the usual one, which rests on the sound waves.", "The dispersion's lines are in the reciprocal axes of the conventional cell, and run from Γ up to the wave that doubles the primitive cell. A point with * is interpolated, which is least sure for the lowest branches, and can make a real mode imaginary. At ζ = 0 the longitudinal modes have their shift for that direction.", "Wavevectors q are in the reciprocal axes of the conventional cell.", "The remaining notes are on the crystal's structure and ground state.", "In our tests on oxides, the gap in r²SCAN with a U missed measured ones by 0.5 eV on average, and was about as often too wide as too narrow.", "r²SCAN+U+rVV10 can choose the wrong magnetic order, or give one to a crystal that really has none."], "caution": "Some of these results are doubtful; see the notes after them.", "structure": {"cell": {"a": 12.155, "b": 2.918, "c": 5.533, "beta": 98.15}, "sites": [["Mn", "4i", 0.331, 0, 0.6625], ["Pd", "2a", 0, 0, 0], ["O", "4i", 0.1646, 0, 0.1114], ["O", "4i", 0.1748, 0, 0.5642], ["O", "4i", 0.4887, 0, 0.7531]], "relaxed_in": "r²SCAN+U+rVV10 (U = 1.7 eV on Mn)", "starting_structure": "a calculated one from the Alexandria database"}, "values": {"has_imaginary_modes": false, "highest_frequency_cm-1": 677, "optical_frequencies_at_gamma_cm-1": [139, 146, 199, 229, 297, 349, 437, 449, 488, 491, 491, 504, 511, 531, 535, 541, 547, 557, 557, 579, 589, 605, 624, 636], "highest_longitudinal_frequency_at_gamma_cm-1": 670, "frequencies_at_zone_boundary_cm-1": {"q = (1, 0, 1/2)": [41, 41, 76, 148, 152, 196, 226, 300, 353, 428, 448, 479, 493, 497, 511, 512, 516, 529, 536, 545, 549, 552, 586, 591, 633, 642, 652], "q = (1, 0, 0)": [64, 66, 110, 119, 163, 187, 194, 259, 399, 434, 444, 460, 471, 504, 517, 527, 540, 546, 547, 560, 578, 582, 594, 606, 611, 643, 657], "q = (0, 0, 1/2)": [66, 67, 107, 119, 165, 188, 206, 258, 401, 435, 452, 461, 476, 511, 518, 523, 537, 541, 548, 554, 562, 583, 597, 599, 605, 652, 653], "q = (1/2, 1/2, 1/2)": [168, 188, 210, 249, 283, 299, 345, 397, 404, 442, 452, 457, 478, 490, 499, 506, 518, 524, 543, 543, 558, 579, 589, 594, 599, 601, 608], "q = (1/2, 1/2, 0)": [168, 194, 202, 250, 283, 298, 347, 398, 402, 431, 442, 452, 484, 484, 505, 506, 509, 518, 542, 545, 547, 583, 588, 601, 610, 611, 617]}, "dispersion_cm-1": {"(ζ, 0, 0)": {"ζ = 0": [0, 0, 0, 139, 146, 199, 229, 298, 349, 437, 449, 488, 491, 504, 511, 531, 535, 541, 547, 557, 557, 578, 589, 595, 624, 633, 657], "ζ = 1/2": [31, 58, 89, 102, 166, 178, 248, 252, 379, 435, 453, 461, 482, 511, 515, 524, 541, 547, 547, 559, 566, 579, 590, 599, 618, 637, 666], "ζ = 1": [64, 66, 110, 119, 163, 187, 194, 259, 399, 434, 444, 460, 471, 504, 517, 527, 540, 546, 547, 560, 578, 582, 594, 606, 611, 643, 657]}, "(0, ζ, 0)": {"ζ = 0": [0, 0, 0, 139, 146, 201, 229, 297, 349, 437, 488, 490, 491, 504, 511, 518, 531, 535, 541, 547, 557, 579, 589, 605, 624, 636, 659], "ζ = 1/2": [168, 194, 202, 250, 281, 299, 347, 397, 402, 433, 443, 453, 473, 489, 505, 509, 515, 517, 539, 540, 549, 584, 594, 595, 609, 610, 619], "ζ = 1": [64, 66, 110, 119, 163, 187, 194, 259, 399, 434, 444, 460, 471, 504, 517, 527, 540, 546, 547, 560, 578, 582, 594, 606, 611, 643, 657]}, "(0, 0, ζ)": {"ζ = 0": [0, 0, 0, 139, 146, 199, 229, 298, 349, 437, 449, 488, 491, 504, 511, 530, 535, 541, 547, 557, 557, 579, 589, 602, 624, 634, 643], "ζ = 1/4*": [34, 57, 91, 101, 166, 186, 248, 252, 380, 436, 450, 473, 483, 513, 515, 521, 539, 541, 547, 556, 560, 582, 592, 601, 612, 646, 648], "ζ = 1/2": [66, 67, 107, 119, 165, 188, 206, 258, 401, 435, 452, 461, 476, 511, 518, 523, 537, 541, 548, 554, 562, 583, 597, 599, 605, 652, 653]}}, "density_of_states": {"bin_width_cm-1": 40, "percent_of_modes": [0, 2, 3, 4, 6, 4, 4, 3, 2, 4, 2, 12, 14, 15, 14, 9, 2]}, "mean_frequency_cm-1": 436, "mean_frequency_by_element_cm-1": {"Mn": 331, "Pd": 271, "O": 499}, "debye_temperature_of_the_mean_frequency_K": 836, "widest_gap_cm-1": 22, "branch_groups": [{"branches": 9, "range_cm-1": [0, 406], "kinetic_energy_percent": {"Mn": 48, "Pd": 26, "O": 26}}, {"branches": 18, "range_cm-1": [428, 677], "kinetic_energy_percent": {"O": 87}}], "zero_point_energy_meV_per_atom": 81.1, "vibrational_free_energy_meV_per_atom": {"50 K": 81, "100 K": 80, "200 K": 75, "298 K": 64, "600 K": -4, "1000 K": -146}, "vibrational_entropy_J_per_K_mol_atoms": {"50 K": 0.7, "100 K": 2.6, "200 K": 8.0, "298 K": 13.9, "600 K": 28.0, "1000 K": 40.0}, "isochoric_heat_capacity_J_per_K_mol_atoms": {"50 K": 1.5, "100 K": 4.5, "200 K": 12.0, "298 K": 17.2, "600 K": 22.5, "1000 K": 24.0}, "isochoric_specific_heat_at_298_K_J_per_g_K": 0.494, "mean_on_site_force_constant_N_per_m": {"Mn": 438, "Pd": 635, "O": 249}, "rms_displacement_along_one_axis_at_298_K_Å": {"Mn": 0.069, "Pd": 0.064, "O": 0.077}, "rms_displacement_along_one_axis_at_0_K_Å": {"Mn": 0.036, "Pd": 0.03, "O": 0.051}, "rms_displacement_by_axis_at_298_K_Å": {"Mn": {"a": 0.075, "b": 0.053, "c": 0.08}, "Pd": {"a": 0.072, "b": 0.049, "c": 0.075}, "O": {"a": 0.081, "b": 0.069, "c": 0.084}}}, "ground_state": {"method": "r²SCAN+U+rVV10", "program": "dft", "energy_above_hull_meV_per_atom": 75, "magnetic_order": "antiferromagnetic"}, "notes_on_the_results": {"notes": ["The zone's boundary is listed only where a wave doubles the cell. The softest mode there has 35% of its kinetic energy on Mn, 35% on Pd and 30% on O, and moves the atoms mostly along b.", "The displacements are rough, since they rest on long waves that slide layers, chains or molecules past one another.", "The forces are those of its calculated antiferromagnetic order at 0 K."]}, "run_times": {"this_property": ["r²SCAN+U+rVV10 single point, 170 runs (spin-polarised): from 17 s (18 atoms, 128 k-points) to 3.6 min (72 atoms, 32 k-points) on 16 vCPUs, summing to 3.9 h.", "PBEsol+U single point (18 atoms, 48 k-points, spin-polarised): 14 s on 4 vCPUs (AMD EPYC).", "PBEsol+U relaxation, 3 runs (18 atoms, spin-polarised): from 6 s (48 k-points, 2 steps) to 24 s (48 k-points, 10 steps) on 16 vCPUs (AMD EPYC), summing to 51 s.", "PBEsol+U single point with band energies, 3 runs (18 atoms, 196 k-points, spin-polarised): from 15 s (bands at 41 k-points) to 22 s (bands at 103 k-points) on 16 vCPUs (AMD EPYC), summing to 56 s.", "PBEsol+U DFPT permittivity and Born charges with their ground state (18 atoms, 80 k-points, further k-points of its own for the field's response, spin-polarised): 74 s on 16 vCPUs (AMD EPYC).", "phonopy, phonon spectrum and thermal properties from given force constants (9 atoms): 5 s on 4 vCPUs (AMD EPYC).", "phonopy, phonon density of states from given force constants (9 atoms): 3 s on 4 vCPUs (AMD EPYC).", "phonopy, phonon dispersion from given force constants (9 atoms): 2 s on 4 vCPUs (AMD EPYC).", "Together these used 63 vCPU-hours."]}}